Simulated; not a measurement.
{"material": "Al₀.₇₅Ga₀.₂₅N/Al₀.₈₇₅Ga₀.₁₂₅N on GaN(0001)", "family": "junctions of wurtzite nitrides and oxides", "design": {"substrate": "GaN", "face": "0001", "first": "Al0.75Ga0.25N", "second": "Al0.875Ga0.125N"}, "junction": "Al₀.₇₅Ga₀.₂₅N/Al₀.₈₇₅Ga₀.₁₂₅N on GaN(0001)", "substrate": "GaN", "face": "0001", "method": "VASP. Each layer is strained to the substrate's lattice and relaxed in r²SCAN+rVV10. Its band edges are HSE06's, plus the shift that spin–orbit coupling gives the valence edge in r²SCAN. A superlattice of the two, relaxed in r²SCAN, lines them up. An alloy's conduction edge is the centre of its lowest unfolded valley.", "check_against_measurements": {"summary": "Against ten measured wurtzite junctions, all with GaN or ZnO as one side, changes in the barrier for holes were worse than predicting none. That comes from ScAlN on GaN, which missed a second-hand value (Jin et al., 2020, as quoted by Lonergan et al., 2026) by 0.79 eV. Our DFT code gives the same barrier within 0.01, and the cause is unchecked. Scandium was left out of these rules after that was seen. The other nine missed by 0.07 on average, where their measured barriers average only 0.11 and none is over 0.25, so they miss the bar too. Of four barriers for electrons, two came out at about half the measured value, and one at over twice it. Larger barriers are unchecked, and the gaps weren't scored.", "properties": {"barrier for electrons": {"bar": "missed, with only four measured junctions against the six needed, which were 0.18 eV off on barriers that average 0.33", "least_change_taken_as_resolved": "0.35 eV"}, "barrier for holes": {"bar": "missed, with an error in a change of 0.25 eV, or 0.09 without one junction with scandium, where predicting no change has 0.17 and the bar is half of that", "least_change_taken_as_resolved": "0.35 eV"}}, "failed": {"barrier for holes, counting one junction with scandium, which was then left out of the family": "an error in a change of 0.25 eV, against a bar of 0.09 and 0.17 for predicting no change"}}, "limits": "The atoms are at rest and the interfaces abrupt. Each layer is taken as coherent and uniform, whether or not it could be grown so. This method's gaps are mostly too small, by up to about 0.3 eV in cubic III–V compounds, 0.5 in cubic II–VI ones and 0.9 in ZnO, so it can close a narrow gap that is really open. On this polar face the layers' polarisation gives them fields. The barriers are the steps at the interfaces, without those. An alloy's small cell can split its top valence bands without any strain, which lifts its valence edge. The small cell also mixes the valleys, so the conduction edge can lie 0.3 eV above the cell's lowest level, and is then uncertain by about 0.1. The line-up is the mean over two cuts of the alloy's cell, of which the first is shown.", "definition": "A barrier is the step in energy that a carrier meets in passing from the first layer into the second, as the mean of the superlattice's two interfaces. For electrons it is the second layer's conduction edge less the first's, and for holes the first layer's valence edge less the second's.", "barriers_eV": {"HSE06": {"electrons": 0.207, "holes": 0.048}, "HSE06 with spin–orbit coupling": {"electrons": 0.207, "holes": 0.048}}, "alignment_as_calculated": "of type I, with both carriers in the first layer, though its smaller barrier is near enough to zero for the method's error to change the type", "fields_along_0001_in_the_superlattices_layers_MV_per_cm": [-1.4, 0.9], "first_layer": {"material": "Al0.75Ga0.25N", "cell": "one special quasirandom structure of 32 atoms", "unstrained_a_by_Vegards_law_A": 3.122, "mean_strain_in_plane_percent": 1.92, "strain_along_growth_axis_percent": -0.91, "mean_tensile_stress_in_plane_GPa": 8.8, "mean_bond_lengths_A": {"Al–N": 1.91, "Ga–N": 1.961}, "band_gap_eV": {"HSE06": 4.545, "HSE06 with spin–orbit coupling": 4.544}, "HSE06_valleys_above_conduction_edge_eV": {"Γ": [0.0], "U": [1.35, 1.35, 1.35], "K": [1.8], "M": [1.9, 1.92, 1.9]}, "r2SCAN_splitting_of_top_two_valence_bands_by_strain_and_the_cells_low_symmetry_eV": 0.31, "structure_before_relaxing": {"cell_A": [[6.364, 0.0, 0.0], [-3.182, 5.511, 0.0], [0.0, 0.0, 9.932]], "symbols": ["Al", "N", "Al", "N", "Al", "N", "Ga", "N", "Al", "N", "Ga", "N", "Al", "N", "Al", "N", "Al", "N", "Al", "N", "Al", "N", "Ga", "N", "Al", "N", "Al", "N", "Ga", "N", "Al", "N"], "positions_A": [[0.0, 1.837, 1.241], [0.0, 1.837, 3.104], [1.591, 0.919, 3.724], [1.591, 0.919, 0.621], [0.0, 1.837, 6.207], [0.0, 1.837, 8.07], [1.591, 0.919, 8.69], [1.591, 0.919, 5.587], [-1.591, 4.593, 1.241], [-1.591, 4.593, 3.104], [0.0, 3.674, 3.724], [0.0, 3.674, 0.621], [-1.591, 4.593, 6.207], [-1.591, 4.593, 8.07], [0.0, 3.674, 8.69], [0.0, 3.674, 5.587], [3.182, 1.837, 1.241], [3.182, 1.837, 3.104], [4.773, 0.919, 3.724], [4.773, 0.919, 0.621], [3.182, 1.837, 6.207], [3.182, 1.837, 8.07], [4.773, 0.919, 8.69], [4.773, 0.919, 5.587], [1.591, 4.593, 1.241], [1.591, 4.593, 3.104], [3.182, 3.674, 3.724], [3.182, 3.674, 0.621], [1.591, 4.593, 6.207], [1.591, 4.593, 8.07], [3.182, 3.674, 8.69], [3.182, 3.674, 5.587]]}, "structure_after_relaxing": {"cell_A": [[6.364, 0.0, 0.0], [-3.182, 5.511, 0.0], [0.0, 0.0, 9.955]], "symbols": ["Al", "N", "Al", "N", "Al", "N", "Ga", "N", "Al", "N", "Ga", "N", "Al", "N", "Al", "N", "Al", "N", "Al", "N", "Al", "N", "Ga", "N", "Al", "N", "Al", "N", "Ga", "N", "Al", "N"], "positions_A": [[0.001, 1.839, 1.231], [0.003, 1.797, 3.124], [1.591, 0.916, 3.706], [1.594, 0.921, 0.696], [0.0, 1.833, 6.184], [-0.001, 1.875, 8.082], [1.593, 0.921, 8.687], [1.591, 0.914, 5.62], [-1.593, 4.59, 1.22], [-1.627, 4.614, 3.115], [-0.002, 3.675, 3.7], [-0.003, 3.672, 0.652], [-1.596, 4.593, 6.197], [-1.594, 4.553, 8.104], [-0.006, 3.672, 8.695], [-0.035, 3.657, 5.651], [3.18, 1.842, 1.242], [3.179, 1.838, 3.145], [4.773, 0.919, 3.694], [4.77, 0.923, 0.706], [3.183, 1.839, 6.17], [3.182, 1.88, 8.071], [4.77, 0.928, 8.699], [4.774, 0.955, 5.598], [1.593, 4.588, 1.216], [1.626, 4.609, 3.118], [3.184, 3.674, 3.698], [3.185, 3.668, 0.65], [1.598, 4.593, 6.197], [1.593, 4.555, 8.16], [3.187, 3.671, 8.699], [3.219, 3.657, 5.595]]}}, "second_layer": {"material": "Al0.875Ga0.125N", "cell": "one special quasirandom structure of 32 atoms", "unstrained_a_by_Vegards_law_A": 3.112, "mean_strain_in_plane_percent": 2.25, "strain_along_growth_axis_percent": -1.19, "mean_tensile_stress_in_plane_GPa": 10.2, "mean_bond_lengths_A": {"Al–N": 1.911, "Ga–N": 1.963}, "band_gap_eV": {"HSE06": 4.8, "HSE06 with spin–orbit coupling": 4.799}, "HSE06_valleys_above_conduction_edge_eV": {"Γ": [0.0], "U": [1.2, 1.2, 1.2], "K": [1.54], "M": [1.73, 1.72, 1.73]}, "r2SCAN_splitting_of_top_two_valence_bands_by_strain_and_the_cells_low_symmetry_eV": 0.385, "structure_before_relaxing": {"cell_A": [[6.364, 0.0, 0.0], [-3.182, 5.511, 0.0], [0.0, 0.0, 9.86]], "symbols": ["Al", "N", "Al", "N", "Al", "N", "Al", "N", "Al", "N", "Al", "N", "Al", "N", "Al", "N", "Al", "N", "Al", "N", "Al", "N", "Ga", "N", "Al", "N", "Al", "N", "Ga", "N", "Al", "N"], "positions_A": [[0.0, 1.837, 1.232], [0.0, 1.837, 3.081], [1.591, 0.919, 3.697], [1.591, 0.919, 0.616], [0.0, 1.837, 6.162], [0.0, 1.837, 8.011], [1.591, 0.919, 8.627], [1.591, 0.919, 5.546], [-1.591, 4.593, 1.232], [-1.591, 4.593, 3.081], [0.0, 3.674, 3.697], [0.0, 3.674, 0.616], [-1.591, 4.593, 6.162], [-1.591, 4.593, 8.011], [0.0, 3.674, 8.627], [0.0, 3.674, 5.546], [3.182, 1.837, 1.232], [3.182, 1.837, 3.081], [4.773, 0.919, 3.697], [4.773, 0.919, 0.616], [3.182, 1.837, 6.162], [3.182, 1.837, 8.011], [4.773, 0.919, 8.627], [4.773, 0.919, 5.546], [1.591, 4.593, 1.232], [1.591, 4.593, 3.081], [3.182, 3.674, 3.697], [3.182, 3.674, 0.616], [1.591, 4.593, 6.162], [1.591, 4.593, 8.011], [3.182, 3.674, 8.627], [3.182, 3.674, 5.546]]}, "structure_after_relaxing": {"cell_A": [[6.364, 0.0, 0.0], [-3.182, 5.511, 0.0], [0.0, 0.0, 9.873]], "symbols": ["Al", "N", "Al", "N", "Al", "N", "Al", "N", "Al", "N", "Al", "N", "Al", "N", "Al", "N", "Al", "N", "Al", "N", "Al", "N", "Ga", "N", "Al", "N", "Al", "N", "Ga", "N", "Al", "N"], "positions_A": [[0.007, 1.839, 1.217], [0.006, 1.837, 3.116], [1.591, 0.917, 3.673], [1.591, 0.919, 0.645], [0.003, 1.838, 6.129], [0.036, 1.859, 8.033], [1.591, 0.919, 8.61], [1.591, 0.915, 5.579], [-1.591, 4.594, 1.206], [-1.591, 4.596, 3.106], [-0.004, 3.674, 3.661], [-0.003, 3.672, 0.653], [-1.591, 4.593, 6.14], [-1.591, 4.593, 8.054], [-0.006, 3.672, 8.621], [-0.039, 3.656, 5.559], [3.175, 1.839, 1.217], [3.176, 1.837, 3.116], [4.773, 0.921, 3.658], [4.773, 0.921, 0.711], [3.179, 1.838, 6.129], [3.146, 1.859, 8.033], [4.773, 0.926, 8.623], [4.773, 0.959, 5.562], [1.591, 4.586, 1.213], [1.591, 4.589, 3.117], [3.186, 3.674, 3.661], [3.185, 3.672, 0.653], [1.591, 4.59, 6.132], [1.591, 4.553, 8.09], [3.188, 3.672, 8.621], [3.221, 3.656, 5.559]]}}, "superlattice_before_relaxing": {"cell_A": [[6.364, 0.0, 0.0], [-3.182, 5.511, 0.0], [0.0, 0.0, 29.742]], "symbols": ["Al", "N", "Al", "N", "Al", "N", "Ga", "N", "Al", "N", "Ga", "N", "Al", "N", "Al", "N", "Al", "N", "Al", "N", "Al", "N", "Ga", "N", "Al", "N", "Al", "N", "Ga", "N", "Al", "N", "Al", "N", "Al", "N", "Al", "N", "Ga", "N", "Al", "N", "Al", "N", "Al", "N", "Al", "N", "Al", "N", "Al", "N", "Al", "N", "Al", "N", "Al", "N", "Al", "N", "Al", "N", "Al", "N", "Al", "N", "Al", "N", "Al", "N", "Ga", "N", "Al", "N", "Al", "N", "Ga", "N", "Al", "N", "Al", "N", "Al", "N", "Al", "N", "Al", "N", "Al", "N", "Al", "N", "Al", "N", "Al", "N"], "positions_A": [[0.001, 1.839, 1.231], [0.003, 1.797, 3.124], [1.591, 0.916, 3.706], [1.594, 0.921, 0.696], [0.0, 1.833, 6.184], [-0.001, 1.875, 8.082], [1.593, 0.921, 8.687], [1.591, 0.914, 5.62], [-1.593, 4.59, 1.22], [-1.627, 4.614, 3.115], [-0.002, 3.675, 3.7], [-0.003, 3.672, 0.652], [-1.596, 4.593, 6.197], [-1.594, 4.553, 8.104], [-0.006, 3.672, 8.695], [-0.035, 3.657, 5.651], [3.18, 1.842, 1.242], [3.179, 1.838, 3.145], [4.773, 0.919, 3.694], [4.77, 0.923, 0.706], [3.183, 1.839, 6.17], [3.182, 1.88, 8.071], [4.77, 0.928, 8.699], [4.774, 0.955, 5.598], [1.593, 4.588, 1.216], [1.626, 4.609, 3.118], [3.184, 3.674, 3.698], [3.185, 3.668, 0.65], [1.598, 4.593, 6.197], [1.593, 4.555, 8.16], [3.187, 3.671, 8.699], [3.219, 3.657, 5.595], [0.001, 1.839, 11.186], [0.003, 1.797, 13.079], [1.591, 0.916, 13.661], [1.594, 0.921, 10.651], [-1.593, 4.59, 11.175], [-1.627, 4.614, 13.07], [-0.002, 3.675, 13.655], [-0.003, 3.672, 10.607], [3.18, 1.842, 11.197], [3.179, 1.838, 13.1], [4.773, 0.919, 13.649], [4.77, 0.923, 10.661], [1.593, 4.588, 11.17], [1.626, 4.609, 13.072], [3.184, 3.674, 13.653], [3.185, 3.668, 10.605], [0.007, 1.839, 16.149], [0.006, 1.837, 18.048], [1.591, 0.917, 18.605], [1.591, 0.919, 15.577], [0.003, 1.838, 21.061], [0.036, 1.859, 22.965], [1.591, 0.919, 23.542], [1.591, 0.915, 20.511], [-1.591, 4.594, 16.138], [-1.591, 4.596, 18.038], [-0.004, 3.674, 18.593], [-0.003, 3.672, 15.586], [-1.591, 4.593, 21.073], [-1.591, 4.593, 22.986], [-0.006, 3.672, 23.553], [-0.039, 3.656, 20.491], [3.175, 1.839, 16.149], [3.176, 1.837, 18.048], [4.773, 0.921, 18.59], [4.773, 0.921, 15.643], [3.179, 1.838, 21.061], [3.146, 1.859, 22.965], [4.773, 0.926, 23.555], [4.773, 0.959, 20.494], [1.591, 4.586, 16.145], [1.591, 4.589, 18.049], [3.186, 3.674, 18.593], [3.185, 3.672, 15.586], [1.591, 4.59, 21.064], [1.591, 4.553, 23.023], [3.188, 3.672, 23.553], [3.221, 3.656, 20.491], [0.007, 1.839, 26.022], [0.006, 1.837, 27.921], [1.591, 0.917, 28.478], [1.591, 0.919, 25.45], [-1.591, 4.594, 26.011], [-1.591, 4.596, 27.911], [-0.004, 3.674, 28.467], [-0.003, 3.672, 25.459], [3.175, 1.839, 26.022], [3.176, 1.837, 27.921], [4.773, 0.921, 28.463], [4.773, 0.921, 25.517], [1.591, 4.586, 26.018], [1.591, 4.589, 27.923], [3.186, 3.674, 28.467], [3.185, 3.672, 25.459]]}, "superlattice_after_relaxing": {"cell_A": [[6.364, 0.0, 0.0], [-3.182, 5.511, 0.0], [0.0, 0.0, 29.742]], "symbols": ["Al", "N", "Al", "N", "Al", "N", "Ga", "N", "Al", "N", "Ga", "N", "Al", "N", "Al", "N", "Al", "N", "Al", "N", "Al", "N", "Ga", "N", "Al", "N", "Al", "N", "Ga", "N", "Al", "N", "Al", "N", "Al", "N", "Al", "N", "Ga", "N", "Al", "N", "Al", "N", "Al", "N", "Al", "N", "Al", "N", "Al", "N", "Al", "N", "Al", "N", "Al", "N", "Al", "N", "Al", "N", "Al", "N", "Al", "N", "Al", "N", "Al", "N", "Ga", "N", "Al", "N", "Al", "N", "Ga", "N", "Al", "N", "Al", "N", "Al", "N", "Al", "N", "Al", "N", "Al", "N", "Al", "N", "Al", "N", "Al", "N"], "positions_A": [[0.0, 1.832, 1.205], [0.002, 1.794, 3.107], [1.592, 0.918, 3.691], [1.593, 0.919, 0.65], [0.002, 1.833, 6.176], [0.001, 1.876, 8.079], [1.593, 0.92, 8.687], [1.591, 0.916, 5.61], [-1.594, 4.596, 1.207], [-1.627, 4.616, 3.104], [-0.002, 3.674, 3.684], [-0.0, 3.675, 0.659], [-1.596, 4.594, 6.185], [-1.594, 4.554, 8.099], [-0.006, 3.673, 8.694], [-0.034, 3.656, 5.643], [3.182, 1.836, 1.213], [3.18, 1.835, 3.125], [4.773, 0.921, 3.685], [4.771, 0.919, 0.649], [3.182, 1.84, 6.163], [3.181, 1.88, 8.069], [4.771, 0.928, 8.694], [4.774, 0.957, 5.592], [1.594, 4.596, 1.208], [1.627, 4.614, 3.11], [3.185, 3.673, 3.681], [3.182, 3.672, 0.652], [1.598, 4.592, 6.189], [1.593, 4.554, 8.159], [3.188, 3.671, 8.696], [3.219, 3.656, 5.584], [0.0, 1.84, 11.189], [0.0, 1.799, 13.087], [1.591, 0.918, 13.66], [1.594, 0.921, 10.658], [-1.593, 4.589, 11.18], [-1.627, 4.61, 13.081], [0.001, 3.676, 13.668], [-0.003, 3.672, 10.61], [3.182, 1.843, 11.199], [3.182, 1.84, 13.107], [4.773, 0.917, 13.658], [4.77, 0.924, 10.662], [1.594, 4.588, 11.172], [1.628, 4.611, 13.077], [3.181, 3.674, 13.665], [3.186, 3.669, 10.606], [0.0, 1.828, 16.138], [0.001, 1.831, 18.039], [1.591, 0.917, 18.6], [1.59, 0.917, 15.565], [0.003, 1.839, 21.065], [0.036, 1.859, 22.971], [1.591, 0.918, 23.554], [1.592, 0.916, 20.509], [-1.597, 4.598, 16.139], [-1.595, 4.597, 18.036], [-0.005, 3.673, 18.584], [0.0, 3.675, 15.628], [-1.591, 4.593, 21.074], [-1.591, 4.592, 22.991], [-0.007, 3.671, 23.567], [-0.038, 3.654, 20.486], [3.181, 1.835, 16.127], [3.18, 1.835, 18.033], [4.772, 0.922, 18.597], [4.773, 0.916, 15.569], [3.178, 1.838, 21.069], [3.146, 1.859, 22.973], [4.773, 0.926, 23.565], [4.772, 0.959, 20.499], [1.596, 4.597, 16.144], [1.594, 4.595, 18.047], [3.186, 3.672, 18.592], [3.181, 3.675, 15.571], [1.59, 4.588, 21.071], [1.591, 4.552, 23.032], [3.189, 3.671, 23.566], [3.22, 3.653, 20.491], [0.006, 1.84, 26.042], [0.003, 1.838, 27.943], [1.592, 0.918, 28.495], [1.59, 0.918, 25.465], [-1.591, 4.593, 26.032], [-1.591, 4.593, 27.936], [-0.0, 3.675, 28.499], [-0.003, 3.672, 25.473], [3.176, 1.84, 26.04], [3.178, 1.838, 27.938], [4.772, 0.918, 28.487], [4.773, 0.921, 25.529], [1.591, 4.586, 26.036], [1.59, 4.589, 27.939], [3.182, 3.673, 28.495], [3.185, 3.672, 25.472]]}, "run_times": ["r²SCAN+rVV10 relaxation of a strained layer in VASP, 2 runs (32 atoms): 709 to 1,405 s each on 16 vCPUs (AMD EPYC, Intel Xeon).", "r²SCAN and HSE06 levels of a strained layer in VASP, 2 runs (32 atoms): 1,027 to 1,510 s each on 16 vCPUs (AMD EPYC).", "r²SCAN levels of a strained layer, without and with spin–orbit coupling, in VASP, 2 runs (32 atoms): 379 to 894 s each on 16 vCPUs (AMD EPYC, Intel Xeon).", "r²SCAN relaxation of the superlattice in VASP, 2 runs (96 atoms): 619 to 663 s each on 60 vCPUs (AMD EPYC, Intel Xeon)."]}